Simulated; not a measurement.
{"formula": "TlCdO(AsO4)", "space_group": "C2/c", "property": "relaxed structure and formation energy", "method": {"name": "r²SCAN", "program": "our DFT code", "known_error": "On oxides and halides in our tests, it missed measured formation enthalpies by 0.07 eV per atom and volumes by 1% on average. Its competing phases and elements may have used any of our builds. Put on one zero, their energies agreed within 0.13 meV per atom in nine of ten, but about one magnetic run in fifty ended in another state."}, "notes": ["The values with spin–orbit coupling rest on a further run, with no atom moved. All the others leave it out. In our tests on six compounds, our DFT code and VASP differed by 0.01 eV per atom on average in the coupling's effect on the formation energy.", "The hull is built from a list of measured and predicted phases of these elements, in the same method. Most of those were relaxed by a learned potential and then loosely by DFT, which in a few left the potential's cell as it was.", "Without spin–orbit coupling, which lowers free atoms of Tl, Pb, Bi and Po, the cohesive energy is too high.", "A label such as O1 counts that element's sites, in the structure's order.", "Our list of phases has no other structure of this formula, so none was compared.", "The gap of an oxide of Zn, Cd, In or tetravalent Sn in r²SCAN is often half the real one."], "values": {"formation_energy_eV_per_atom": -1.194, "energy_above_hull_meV_per_atom": 32, "cohesive_energy_eV_per_atom": 3.72, "band_gap_eV": 1.27, "gap_is_direct": false, "least_direct_gap_eV": 1.46, "density_g_per_cm3": 7.01, "volume_Å3_per_atom": 13.97, "magnetic_order": "none", "formation_energy_with_spin_orbit_eV_per_atom": -1.18, "band_gap_with_spin_orbit_eV": 1.25, "least_direct_gap_with_spin_orbit_eV": 1.46, "dimensions_of_bonding": 3, "is_polar": false, "nearest_neighbours_Å": {"As–O": 1.69, "Tl–O": 2.06, "Cd–O": 2.12}, "neighbours": {"Tl": "6 O (2 at 2.06, 2 at 2.36 and 2 at 2.37 Å, the nearest two 180° apart)", "Cd": "7 O (3 at 2.12 to 2.34 and 4 at 2.64 to 2.77 Å) [2 more O at 3.22 Å]", "As": "4 O (2 at 1.69 and 2 at 1.70 Å) [AsO₄ tetrahedron, angles 101 to 113°]", "O1": "2 Tl at 2.06 Å and 1 Cd at 2.12 Å", "O2": "1 As at 1.69 Å, 1 Tl at 2.37 Å and 2 Cd at 2.64 and 2.77 Å", "O3": "1 As at 1.70 Å, 1 Cd at 2.34 Å and 1 Tl at 2.36 Å"}, "shortest_distances_of_other_pairs_Å": {"Cd–As": 3.03, "Tl–Cd": 3.57, "Tl–Tl": 3.64}, "lowest_mixture_of_other_formulas": [{"formula": "Cd2As2O7", "space_group": "P-1", "share_of_atoms": 0.688, "formation_energy_eV_per_atom": -1.427, "structure_is_by_analogy": true}, {"formula": "Tl2O3", "space_group": "Ia-3", "share_of_atoms": 0.312, "formation_energy_eV_per_atom": -0.783, "structure_is_from": "the Materials Project"}], "energy_above_that_mixture_meV_per_atom": 32}, "structure": {"cell": {"a": 7.224, "b": 9.203, "c": 7.273, "beta": 112.38}, "sites": [["Tl", "4a", 0, 0, 0], ["Cd", "4e", 0, 0.3343, 0.25], ["As", "4e", 0, 0.6632, 0.25], ["O", "4e", 0, 0.1041, 0.25], ["O", "8f", 0.1175, 0.2324, 0.636], ["O", "8f", 0.156, 0.4551, 0.9185]], "relaxed_in": "r²SCAN", "before_relaxation": {"source": "a calculated one from the Alexandria database", "space_group": "C2/c", "cell": {"a": 7.789, "b": 9.4, "c": 7.422, "beta": 114.48}, "sites": [["Tl", "4a", 0, 0, 0], ["Cd", "4e", 0, 0.3273, 0.25], ["As", "4e", 0, 0.6509, 0.25], ["O", "4e", 0, 0.0995, 0.25], ["O", "8f", 0.0755, 0.246, 0.6047], ["O", "8f", 0.1686, 0.4704, 0.8976]]}}, "notes_on_the_results": {"notes": ["DFT reaches this structure both by itself and after a learned potential has taken the relaxation's first steps. No distortion of lower symmetry was looked for, except any that an order of spins or orbitals brings, so the crystal may be unstable against one.", "Through its 6 O, Tl shares edges with 4 Cd, and corners with 2 Tl (Tl–O–Tl 124°) and 4 As. Through its 7 O, Cd shares edges with 4 Tl, 2 Cd and 1 As, and corners with 4 As. Through its 4 O, As shares an edge with 1 Cd, and corners with 4 Tl and 4 Cd.", "The formation energy is relative to hcp Tl, hcp Cd, black As (not its usual form) and O₂ molecules.", "The Cd₂As₂O₇ in the mixture lies 7 meV per atom below a measured form, which is in space group C2/m (COD 2200093).", "No moments survive from a start with parallel spins.", "The band gap is indirect, from the zone-boundary point k = (0, 1, 0) to Γ. The least direct gap lies at Γ. Here k is in the reciprocal axes of the conventional cell."]}, "run_times": {"relaxation_and_ground_state": ["The learned potential PET-MAD, first guess at the structure, which DFT may not use (16 atoms): 16 s on 4 vCPUs (AMD EPYC).", "Our DFT code, r²SCAN single point, 3 runs (16 atoms): from 11 s (30 k-points) to 25 s (45 k-points, spin-polarised) on 4 vCPUs (Intel Xeon), summing to 60 s.", "Our DFT code, r²SCAN single point (16 atoms, 175 k-points): 12 s on 16 vCPUs (Intel Xeon).", "Our DFT code, r²SCAN relaxation (16 atoms, 45 k-points, 5 steps): 11 s on 16 vCPUs (Intel Xeon).", "Our DFT code, r²SCAN relaxation, 2 runs (16 atoms, 30 k-points): 14 s (2 steps) and 30 s (8 steps) on 4 vCPUs (Intel Xeon).", "Our DFT code, r²SCAN single point with band energies (16 atoms, 45 k-points, bands at 107 k-points): 14 s on 16 vCPUs (Intel Xeon).", "Our DFT code, r²SCAN single point with band energies (16 atoms, 45 k-points, bands at 20 k-points): 18 s on 4 vCPUs (Intel Xeon).", "Our DFT code, r²SCAN+SOC single point with band energies (16 atoms, 30 k-points, bands at 12 k-points): 14 s on 16 vCPUs (Intel Xeon).", "Together these used 23 vCPU-minutes."]}}